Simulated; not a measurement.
{"formula": "La2Au4SnGe3", "space_group": "P-4m2", "property": "relaxed structure and formation energy", "method": {"name": "r²SCAN", "program": "our DFT code", "known_error": "On alloys and other crystals with few anions or none in our tests, it missed measured formation enthalpies by 0.05 eV per atom and volumes by 1.5% on average. Its competing phases and elements may have used any of our builds. Put on one zero, their energies agreed within 0.13 meV per atom in nine of ten, but about one magnetic run in fifty ended in another state."}, "notes": ["A learned potential took the relaxation's first steps, and DFT finished it. No distortion of lower symmetry was looked for, except any that an order of spins or orbitals brings, so the crystal may be unstable against one.", "The values with spin–orbit coupling rest on a further run, with no atom moved. All the others leave it out. In our tests on six compounds, our DFT code and VASP differed by 0.01 eV per atom on average in the coupling's effect on the formation energy.", "The hull is built from a list of measured and predicted phases of these elements, in the same method. Most of those were relaxed by a learned potential and then loosely by DFT, which in a few left the potential's cell as it was.", "In our tests the cohesive energies of 22 transition metals missed by 0.4 eV per atom on average, and a compound carries its elements' errors in proportion.", "The states at the Fermi level are averaged over about 0.1 eV.", "A label such as Au1 counts that element's sites, in the structure's order.", "The formation energy is relative to double hcp La, fcc Au, grey Sn and diamond Ge.", "Our list of phases has no other structure of this formula, so none was compared.", "r²SCAN puts grey tin, the reference for Sn, about 0.1 eV per atom too far below white tin, the metal (against the real difference in Mehl et al., arXiv:2010.07168). So a metal's formation energy can be about 0.1 eV too high for each Sn atom, as our fit to measured intermetallics also finds, with a wide scatter. That changes its energy above the hull only where elemental Sn is a competing phase."], "values": {"formation_energy_eV_per_atom": -0.643, "energy_above_hull_meV_per_atom": 7, "cohesive_energy_eV_per_atom": 4.29, "band_gap_eV": 0.0, "states_at_fermi_level_per_eV_per_atom": 0.38, "unenhanced_sommerfeld_coefficient_mJ_per_K2_per_mol_of_atoms": 0.89, "density_g_per_cm3": 10.63, "volume_Å3_per_atom": 21.9, "magnetic_order": "none", "formation_energy_with_spin_orbit_eV_per_atom": -0.661, "band_gap_with_spin_orbit_eV": 0.0, "states_at_fermi_level_with_spin_orbit_per_eV_per_atom": 0.37, "dimensions_of_bonding": 3, "is_polar": false, "nearest_neighbours_Å": {"Au–Ge": 2.5, "Au–Sn": 2.74, "La–Ge": 3.36}, "neighbours": {"La": "6 Ge (4 at 3.36 and 2 at 3.69 Å), 8 Au (4 at 3.39 and 4 at 3.43 Å) and 2 Sn at 3.69 Å [1 more Ge at 3.97 Å]", "Au1 and Au2": "4 Ge at 2.64 Å, 4 Au at 3.16 Å and 4 La at 3.39 Å", "Au3": "3 Ge (1 at 2.50 and 2 at 2.74 Å), 2 Sn at 2.74 Å and 4 La at 3.43 Å", "Sn": "4 Au at 2.74 Å, 4 Ge at 3.16 Å and 4 La at 3.69 Å [distorted cuboctahedron]", "Ge1": "4 Au at 2.74 Å, 4 Sn at 3.16 Å and 4 La at 3.69 Å [distorted cuboctahedron]", "Ge2": "5 Au (1 at 2.50 and 4 at 2.64 Å) and 4 La at 3.36 Å [1 more La at 3.97 Å]"}, "lowest_mixture_of_other_formulas": [{"formula": "LaAu2Ge2", "space_group": "I4/mmm", "share_of_atoms": 0.75, "formation_energy_eV_per_atom": -0.643, "structure_is_by_analogy": true}, {"formula": "LaAu2Sn2", "space_group": "P2_1/m", "share_of_atoms": 0.25, "formation_energy_eV_per_atom": -0.669, "structure_is_from": "our own calculations"}], "energy_above_that_mixture_meV_per_atom": 7}, "structure": {"cell": {"a": 4.463, "c": 10.995}, "sites": [["La", "2g", 0, 0.5, 0.2327], ["Au", "1a", 0, 0, 0], ["Au", "1b", 0.5, 0.5, 0], ["Au", "2g", 0, 0.5, 0.6448], ["Sn", "1c", 0.5, 0.5, 0.5], ["Ge", "1d", 0, 0, 0.5], ["Ge", "2g", 0, 0.5, 0.8719]], "relaxed_in": "r²SCAN", "before_relaxation": {"source": "a calculated one from the Alexandria database", "space_group": "P-4m2", "cell": {"a": 4.517, "c": 11.003}, "sites": [["La", "2g", 0, 0.5, 0.2319], ["Au", "1a", 0, 0, 0], ["Au", "1b", 0.5, 0.5, 0], ["Au", "2g", 0, 0.5, 0.6447], ["Sn", "1c", 0.5, 0.5, 0.5], ["Ge", "1d", 0, 0, 0.5], ["Ge", "2g", 0, 0.5, 0.8726]]}}, "notes_on_the_results": {"notes": ["No lower state came from starting with parallel or opposed spins."]}, "run_times": {"relaxation_and_ground_state": ["The learned potential PET-MAD, first guess at the structure, which DFT may not use (10 atoms): 12 s on 4 vCPUs (AMD EPYC).", "Our DFT code, r²SCAN single point, 9 runs: from 13 s (10 atoms, 144 k-points, light settings) to 58 s (20 atoms, 72 k-points, spin-polarised, light settings) on 4 vCPUs (AMD EPYC), summing to 4.7 min.", "Our DFT code, r²SCAN single point, 2 runs (20 atoms, 72 k-points, spin-polarised, light settings): 22 s each on 16 vCPUs (AMD EPYC).", "Our DFT code, r²SCAN relaxation, 2 runs (10 atoms, 5 steps): 12 s (196 k-points) and 18 s (384 k-points) on 16 vCPUs (AMD EPYC).", "Our DFT code, r²SCAN single point with band energies (10 atoms, 196 k-points, bands at 121 k-points): 20 s on 16 vCPUs (AMD EPYC).", "Our DFT code, r²SCAN single point with density of states (10 atoms, 147 k-points, 1,176-point k-mesh for the density of states): 17 s on 16 vCPUs (AMD EPYC).", "Our DFT code, r²SCAN+SOC single point with density of states (10 atoms, 147 k-points, 1,176-point k-mesh for the density of states): 50 s on 16 vCPUs (AMD EPYC).", "Together these used 62 vCPU-minutes."]}}